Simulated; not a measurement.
{"formula": "CoPd4Pt5", "space_group": "P4/mmm", "property": "magnetic moments under pressure", "method": {"name": "r²SCAN, from cells of slightly less and more volume with the shape and atoms relaxed, at 0 K", "program": "dft", "known_error": "In our tests of r²SCAN on three strongly magnetic metals, the net moment's fall with pressure was within 12% of the measured one in two of them, but three times too small in YFe₂, and in 29 crystals whose d ln m/d ln V was 1 or more, another meta-GGA found no magnetic order in half, and typically differed by a factor of two in the rest."}, "notes": ["The values leave out spin–orbit coupling.", "The remaining notes are on the crystal's structure and ground state.", "r²SCAN puts the magnetic metals Cr, Fe and Co too low in energy beside many of their compounds, so one that has been made can seem unstable, most of all where that element is among its competing phases.", "r²SCAN can give a metal moments that are too large, or that the real one lacks, and can choose the wrong order."], "caution": "Some of these results are doubtful; see the notes after them.", "values": {"log_moment_slope_with_log_volume": null, "hydrostatic_bulk_modulus_GPa": 222}, "structure": {"cell": {"a": 2.742, "c": 19.602}, "sites": [["Co", "1a", 0, 0, 0], ["Pd", "2g", 0, 0, 0.1943], ["Pd", "2g", 0, 0, 0.3983], ["Pt", "1d", 0.5, 0.5, 0.5], ["Pt", "2h", 0.5, 0.5, 0.0902], ["Pt", "2h", 0.5, 0.5, 0.2968]], "relaxed_in": "r²SCAN", "starting_structure": "a calculated one from the Alexandria database"}, "ground_state": {"method": "r²SCAN", "program": "dft", "energy_above_hull_meV_per_atom": 10, "magnetic_order": "ferromagnetic"}, "notes_on_the_results": {"notes": ["With 2% less and more volume (steps of 0.02 in ln V), and the shape and atoms relaxed, in the same magnetic order, the pressure changes by +4.65 and −4.21 GPa, which is a bulk modulus of 222 GPa. Each 1% of volume changes a by 0.29% and c by 0.41%.", "The integral of the spin density's size, which is 0.55 μB per atom, changes by −8.81% when squeezed and by +4.80% when stretched. Those make no single slope, as where the spin state changes. The squeezed side alone gives a d ln m/d ln V of 4.40 and the stretched side 2.40, and neither counts as a result."]}, "run_times": {"this_property": ["r²SCAN relaxation in a fixed cell, 7 runs (10 atoms, 676 k-points, spin-polarised): from 35 s (1 step) to 2.8 min (3 steps) on 16 vCPUs, summing to 11 min."]}}